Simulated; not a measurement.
{"formula": "Li2UTe3", "space_group": "C2/m", "property": "orbital make-up of the electronic states", "method": {"name": "r²SCAN+rVV10, with Löwdin's projections of the states", "program": "our DFT code", "known_error": "In our tests on 61 crystals, our DFT code and VASP agreed within 0.05 eV on a centre and 1 point on a share nine times in ten, but another choice of orbitals often changes a share by 10 to 60% of itself, and typically moves a centre by 0.1 eV, or by 0.3 for an early metal's d and 0.7 for a metal's p."}, "notes": ["Our DFT code projects the states on free atoms' orbitals, made orthogonal by Löwdin's method, and our own script averages over energy, so counts and shares are approximate.", "A shell's centre is the mean energy of the middle 80% of its filled states, over all its element's atoms, and its marks are the means around their 10% and 90% points. Its count includes its share of the bonds, so a formally empty shell has one too.", "Energies are from the Fermi level, and states are counted down to −12 eV, or −17 for U 6d, Te 5s and Te 5p. A shell may have gaps between its marks, so its centre is a mean and needn't be a level. Weight in a distant band can pull a mark far out, and the centre too.", "In reality the 5f states of U are much changed by spin–orbit coupling and by correlation, which are left out, so their figures are only a rough guide.", "Densities of states are of both spins, and are converged to about 5%, except beside narrow peaks and in dips. Those at the Fermi level are averaged over about 0.1 eV, so beside a steep edge they take in its tail.", "The rest of the states lies in shells that aren't named, such as most elements' outer s, or in no orbital, as between the atoms. Most metals' empty p shells aren't projected on, so their neighbours' counts and shares take in part of that weight.", "The d shell of U is wide enough to take in part of the neighbours' states, so its weight in the filled states and at the Fermi level can be too high.", "These states are calculated without spin–orbit coupling, which would split Te 5p.", "The remaining notes are on the crystal's structure and ground state.", "A partly filled 5f shell has several states in r²SCAN, and a calculation can end in one that is up to 0.1 eV per atom above the lowest, with another gap and another ranking of the magnetic orders. In our tests, r²SCAN's volumes for metals with moments on uranium ran from 4% too small to 7% too large.", "DFT can miss strong correlation in the 5f bands of uranium, so the real states at the Fermi level may be quite different.", "r²SCAN+rVV10 can give a metal moments that are too large, or that the real one lacks, and can choose the wrong order."], "caution": "The crystal's structure or ground state is in some doubt; see the notes after the results.", "values": {"filled_shells": {"U 6d": {"electrons_per_atom": 2.5, "centre_eV": null, "lower_mark_eV": null, "upper_mark_eV": -1.4}, "U 5f": {"electrons_per_atom": 3.0, "centre_eV": -0.82, "lower_mark_eV": -2.0, "upper_mark_eV": -0.2}, "Te 5s": {"electrons_per_atom": 1.7, "centre_eV": -10.64, "lower_mark_eV": -11.1, "upper_mark_eV": -9.4}, "Te 5p": {"electrons_per_atom": 4.6, "centre_eV": -2.25, "lower_mark_eV": -3.6, "upper_mark_eV": -1.1}}, "states_at_the_fermi_level_per_eV_per_atom": 0.17, "mean_states_per_eV_per_atom_in_ranges_from_the_fermi_level": {"−1.5 to 0 eV": 0.71, "−0.3 to 0 eV": 0.33, "0 to 0.3 eV": 0.22, "0 to 1.5 eV": 0.53}, "shares_at_the_fermi_level_percent": {"U 5f": 76, "Te 5p": 15, "U 6d": 6, "Te 5s": 1, "the rest": 2}, "states_at_the_fermi_level_per_eV_per_atom_of_its_element": {"U 6d": 0.063, "U 5f": 0.77, "Te 5s": 0.003, "Te 5p": 0.05}}, "structure": {"cell": {"a": 7.469, "b": 12.986, "c": 7.39, "beta": 109.67}, "sites": [["Li", "2a", 0, 0, 0], ["Li", "2d", 0, 0.5, 0.5], ["Li", "4g", 0, 0.3284, 0], ["U", "4h", 0, 0.1663, 0.5], ["Te", "4i", 0.2478, 0, 0.7573], ["Te", "8j", 0.2489, 0.1677, 0.2484]], "relaxed_in": "r²SCAN+rVV10", "starting_structure": "a calculated one, made by putting other elements into a structure from the Materials Project or the Crystallography Open Database and relaxing it with the learned potential PET-OMat"}, "ground_state": {"method": "r²SCAN+rVV10", "program": "our DFT code", "energy_above_hull_meV_per_atom": 36, "magnetic_order": "ferromagnetic", "kind_of_order_is_decided_in_this_method": false}, "notes_on_the_results": {"notes": ["Part of U 6d lies far down, among the s bands, which pull its lower mark down to −10.7 eV, and can pull its centre too, which comes out at −3.53 eV, so neither is given as a value.", "Within 1.5 eV of the Fermi level the density of states, per eV and atom and averaged over about 0.1 eV, is highest (1.66) at the upper end of that range. Within 1.5 eV of the Fermi level it is lowest (0.17) at −0.45 eV.", "The remaining notes are on the crystal's structure and ground state.", "The ground state's moments on uranium are the spins alone, without the orbital moments that spin–orbit coupling brings. The real moments on uranium, and their order, may be quite different, and in many such metals they vanish.", "The magnetic order is undecided, since the states that were compared may fill their orbitals differently.", "The ground state's bands, in r²SCAN+rVV10, touch or overlap only slightly, and that functional can close a real gap.", "Spin–orbit coupling takes the ground state's density of states at the Fermi level from 0.17 to 0.00 per eV per atom."]}, "run_times": {"this_property": ["Our DFT code, r²SCAN+rVV10 single point with density of states (12 atoms, 180 k-points, 1,210-point k-mesh for the density of states, spin-polarised): 6.2 min on 16 vCPUs (Intel Xeon)."]}}